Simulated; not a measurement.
{"formula": "CaZn2TcN4", "space_group": "Pmn2_1", "property": "effective masses", "method": {"name": "r²SCAN without spin–orbit coupling or phonons, as the bare bands' conductivity masses, averaged over each edge's carriers at 300 K", "program": "The DFT code and BoltzTraP2 26.3.1"}, "notes": ["A carrier's mass is the harmonic mean over directions.", "The distance to the next band is the least at one k-point, among the states within 0.1 eV of the edge.", "The masses are averaged over magnetic domains.", "The moments are held in their order, which a real crystal may have lost at 300 K. Another order, even of nearly the same energy, can halve or double a heavy mass.", "The remaining notes are on the crystal's structure and ground state.", "r²SCAN can choose the wrong magnetic order, or give one to a crystal that really has none."], "caution": "Some of these results are doubtful; see the notes after them.", "values": {"electron_mass_mₑ": 3.6, "electron_masses_by_direction_mₑ": {"along b": 2.5, "along c": 2.8, "along a": 15}, "electron_density_of_states_mass_mₑ": 6.4, "effective_density_of_conduction_states_at_300_K_per_cm3": 4.1e+20, "distance_to_the_next_conduction_band_of_its_spin_eV": 0.0, "hole_mass_mₑ": 1.7, "hole_masses_by_direction_mₑ": {"along c": 1.2, "along b": 1.8, "along a": 2.7}, "hole_density_of_states_mass_mₑ": 4.1, "effective_density_of_valence_states_at_300_K_per_cm3": 2.1e+20, "distance_to_the_next_valence_band_of_its_spin_eV": 0.0}, "structure": {"cell": {"a": 7.113, "b": 5.572, "c": 5.352}, "sites": [["Ca", "2a", 0, 0.1892, 0], ["Zn", "4b", 0.2473, 0.3196, 0.4845], ["Tc", "2a", 0, 0.8075, 0.4779], ["N", "2a", 0, 0.1367, 0.546], ["N", "2a", 0, 0.779, 0.1337], ["N", "4b", 0.2068, 0.6581, 0.6123]], "relaxed_in": "r²SCAN", "starting_structure": "a calculated one from the Alexandria database"}, "ground_state": {"method": "r²SCAN", "program": "dft", "energy_above_hull_meV_per_atom": 0, "magnetic_order": "antiferromagnetic"}, "notes_on_the_results": {"notes": ["Two bands of one spin meet at the conduction bottom, to within 5 meV.", "The gap of these bands, 0.45 eV, is well under HSE06's, 1.44, but HSE06 can overstate the gaps of such compounds, so either may be the nearer.", "The real crystal may be a metal, without these band edges.", "The magnetic cell is twice as large as the crystal's primitive cell. That folds the bands, so the next band can be the same one, brought from another wavevector.", "The remaining notes are on the crystal's structure and ground state.", "Without a U, the gap in r²SCAN of a compound with moments on an open d shell can be several times too narrow."], "on_the_method": {"known_error": "We have no test on magnets or on bands as narrow as its electrons', whose masses depend strongly on the functional, and whose real carriers often hop as small polarons."}}, "run_times": {"this_property": ["r²SCAN single point with band energies, 6 runs (32 atoms, 245 k-points, spin-polarised): from 66 s (bands at 44 k-points) to 17 min (bands at 320 k-points) on 16 vCPUs, summing to 51 min.", "BoltzTraP2, band interpolation and Boltzmann transport (32 atoms, 12 bands, 528 irreducible k-points): 4 s on 4 vCPUs (AMD EPYC).", "Together these used 14 vCPU-hours."]}}